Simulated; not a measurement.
{"series": "Joins of Cu(111) and Ir(111)", "what_changes": "the share of the two first planes' atoms that have changed places", "about": "These values are gathered from the members' own records, and the series may have further members that aren't given here. A pair of members is compared in the methods that have both. The methods disagree on it if two put it in opposite orders, each by more than any stated margin, and it's otherwise too close to tell if one is within that margin. Signs are counted likewise. A percentage is null where the mean size is within the margin. Agreement between methods doesn't show that they're right.", "quantities": [{"quantity": "the specific resistance at 300 K, in fΩ m²", "methods_and_checks": ["Landauer transmission at zero bias between perfect leads, by plane-wave DFT, with every method on one structure. The value is 1/G − (1/G₁ + 1/G₂)/2, where G₁ and G₂ are the ballistic conductances of the two leads alone. This method missed its lab check. On sharp joins of 27 pairs of elemental metals, the main method differed from the resistances measured in cold, mostly sputtered multilayers by a factor of 1.8 on average, with 16 too high, and several off by over threefold. A magnet counted by a quarter of the sum of its two spins' resistances. Without the 4 pairs that mix most in those samples the mean factor was 1.6. Where two pairs' measurements differ by over 75%, it ordered them rightly 83% of the time. Through a layer of h-BN it was many orders of magnitude under the one measurement, whose transferred sheet may not have been in clean contact. We found no usable measurement for a conducting liner, a residue or a compound's join."], "members": [{"member": "none", "note": "13:12 cells of Cu:Ir, with their closest rows 16° apart and strains of up to 1.7%. Other forms, in r²SCAN: 0.52 (0.01 J/m² higher).", "r²SCAN": 0.486, "PBEsol": 0.488, "LAK": 0.503, "PBEsol+SOC": 0.496}, {"member": "about 25%", "note": "13:12 cells of Cu:Ir, with their closest rows 16° apart and strains of up to 1.7%. Other samples, in r²SCAN: 0.696 (0.02 J/m² higher) and 0.643 (0.06 J/m² higher).", "r²SCAN": 0.68, "PBEsol": 0.673, "LAK": 0.703, "PBEsol+SOC": 0.686}, {"member": "about 50%", "note": "13:12 cells of Cu:Ir, with their closest rows 16° apart and strains of up to 1.7%. Other samples, in r²SCAN: 0.868 (0.08 J/m² higher) and 1 (0.19 J/m² higher).", "r²SCAN": 0.79, "PBEsol": 0.786, "LAK": 0.812, "PBEsol+SOC": 0.811}], "agreement": {"margin": 0.02, "all methods": {"on_each_member's_sign": {"agree": 3, "disagree": 0}, "on_each_pair's_order": {"agree": 3, "disagree": 0}}, "PBEsol against r²SCAN": {"on_each_member's_sign": {"agree": 3, "disagree": 0}, "on_each_pair's_order": {"agree": 3, "disagree": 0}, "mean_difference": -0.003, "mean_absolute_difference_as_percent_of_the_mean_size": 0.7, "mean_absolute_difference_in_changes_between_members_as_percent_of_their_mean_size": 3.0}, "LAK against r²SCAN": {"on_each_member's_sign": {"agree": 3, "disagree": 0}, "on_each_pair's_order": {"agree": 3, "disagree": 0}, "mean_difference": 0.0207, "mean_absolute_difference_as_percent_of_the_mean_size": 3.2, "mean_absolute_difference_in_changes_between_members_as_percent_of_their_mean_size": 2.0}, "PBEsol+SOC against r²SCAN": {"on_each_member's_sign": {"agree": 3, "disagree": 0}, "on_each_pair's_order": {"agree": 3, "disagree": 0}, "mean_difference": 0.0123, "mean_absolute_difference_as_percent_of_the_mean_size": 1.9, "mean_absolute_difference_in_changes_between_members_as_percent_of_their_mean_size": 4.9}}}, {"quantity": "the work of adhesion (the least, where several interfaces were parted), in J/m²", "methods_and_checks": ["Plane-wave DFT, at 0 K, with the other methods as single points. Works of adhesion missed our lab check, on 12 similar pairs, nearly all with Cu. Clean cells at 0 K differed from the measurements, most of which were made hot, by 99% of their size on average (10 too high)."], "members": [{"member": "none", "note": "13:12 cells of Cu:Ir, with their closest rows 16° apart and strains of up to 1.7%.", "r²SCAN": 3.39, "PBEsol": 3.57, "RPBE": 2.62}, {"member": "about 25%", "note": "13:12 cells of Cu:Ir, with their closest rows 16° apart and strains of up to 1.7%.", "r²SCAN": 3.23, "PBEsol": 3.35, "RPBE": 2.4}, {"member": "about 50%", "note": "13:12 cells of Cu:Ir, with their closest rows 16° apart and strains of up to 1.7%.", "r²SCAN": 3.12, "PBEsol": 3.22, "RPBE": 2.27}], "agreement": {"margin": 0.05, "all methods": {"on_each_member's_sign": {"agree": 3, "disagree": 0}, "on_each_pair's_order": {"agree": 3, "disagree": 0}}, "PBEsol against r²SCAN": {"on_each_member's_sign": {"agree": 3, "disagree": 0}, "on_each_pair's_order": {"agree": 3, "disagree": 0}, "mean_difference": 0.133, "mean_absolute_difference_as_percent_of_the_mean_size": 4.1, "mean_absolute_difference_in_changes_between_members_as_percent_of_their_mean_size": 29.6}, "RPBE against r²SCAN": {"on_each_member's_sign": {"agree": 3, "disagree": 0}, "on_each_pair's_order": {"agree": 3, "disagree": 0}, "mean_difference": -0.817, "mean_absolute_difference_as_percent_of_the_mean_size": 25.2, "mean_absolute_difference_in_changes_between_members_as_percent_of_their_mean_size": 29.6}}}]}